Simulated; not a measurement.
{"formula": "Zn4B6O13", "space_group": "I-43m", "property": "refractive index and optical absorption", "method": {"name": "r²SCAN by independent particles, moved to HSE06's gap, without excitons, local fields, phonons or spin–orbit coupling", "program": "dft", "known_error": "In our tests on 54 crystals with direct gaps over 1.2 eV, it missed the refractive index measured below the gap by 3% on average, while Abbe numbers were about a quarter too high, and absorption near the edge was often only half the measured."}, "notes": ["The remaining notes are on the crystal's structure and ground state.", "The gap in r²SCAN is typically 20 to 30% too narrow, by our tests."], "structure": {"cell": {"a": 7.463}, "sites": [["Zn", "8c", 0.1527, 0.1527, 0.1527], ["B", "12d", 0.25, 0.5, 0], ["O", "2a", 0, 0, 0], ["O", "24g", 0.14, 0.14, 0.4151]], "relaxed_in": "r²SCAN", "starting_structure": "a measured one from the Crystallography Open Database"}, "values": {"refractive_index_at_long_wavelengths": 1.71, "electronic_permittivity": 2.92, "refractive_index_at_589_nm": 1.72, "abbe_number": 68, "onset_of_direct_absorption_at_1_per_μm_eV": 5.92, "onset_above_band_gap_eV": 0.44, "onset_of_direct_absorption_at_10_per_μm_eV": 6.22, "direct_absorption_at_589_nm_per_μm": 0, "efficiency_of_an_ideal_solar_cell_0.5_μm_thick_by_direct_absorption_percent": 0.0}, "measured": ["Measured: refractive index 1.7464 (at 589 nm)."], "ground_state": {"method": "r²SCAN", "program": "dft", "energy_above_hull_meV_per_atom": 0, "magnetic_order": "none"}, "notes_on_the_results": {"notes": ["Every transition is moved up by 1.40 eV, which makes the least direct gap 5.66 eV, as in HSE06. The band gap in HSE06 is 5.48 eV, and without phonons nothing is absorbed between the two.", "The transition across r²SCAN's least direct gap, at Γ, is weak: its Kane energy 2|p|²/m is 0.29 eV, as a mean over polarisations. That is summed over the 3 transitions within about 0.03 eV of the lowest. The first transition at that point whose mean Kane energy is 1 eV or more lies 0.28 eV higher.", "Up to 13 eV, the mean ε₂, smoothed, has peaks of 2.0 at 6.7 eV and 3.3 at 11.6 eV.", "The onsets share the error of HSE06's gap. In our tests on crystals other than halides to which it gave 4 to 6 eV, HSE06 missed 14 measured band gaps by 0.4 eV on average, nearly always too narrow, and 28 edges of absorption by as much, either way."]}, "run_times": {"this_property": ["HSE06 single point with band energies (23 atoms, 3×3×3 k-mesh, bands at 1 k-point): 22 s on 16 vCPUs (Intel Xeon).", "r²SCAN single point with independent-particle optics, 2 runs (23 atoms, 5×5×5 k-mesh): 17 s (1 k-point for the optics, 35 empty bands) and 53 s (54 empty bands) on 4 vCPUs.", "Together these used 11 vCPU-minutes."]}}